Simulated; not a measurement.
{"formula": "AgGeBO4", "space_group": "I-4", "property": "electronic permittivity and Born charges", "method": {"name": "HSE06 perturbation theory, with the ions held, on the structure from r²SCAN", "program": "dft", "known_error": "In our tests of HSE06 on 19 crystals without moments, the electronic permittivity was typically 2% from the measured one, and at worst 35% too low."}, "notes": ["The indices and the reflectance, at normal incidence, hold well below the gap and above the vibrations, and the polarisability is by Clausius and Mossotti's relation. A single permittivity is a mean over directions, and the single index and the reflectance follow from the mean electronic permittivity. The principal indices are listed lowest first, and the birefringence is their spread.", "Tensors have x along a and y in the plane of a and b, and a Born tensor is that of the atom at its site's listed position, with a row for each direction of the field.", "The structure's stability wasn't tested in HSE06.", "The remaining notes are on the crystal's structure and ground state.", "r²SCAN puts Cu's and Ag's filled d levels too high, so such a compound's gap is typically 0.8 to 1.5 eV too narrow, and can close."], "values": {"electronic_permittivity": 3.15, "refractive_index": 1.77, "principal_refractive_indices": [1.755, 1.784, 1.784], "birefringence": 0.029, "reflectance_below_the_gap": 0.078, "electronic_polarisability_Å3_per_formula_unit": 8.32, "electronic_permittivity_tensor": [[3.18, 0, 0], [0, 3.18, 0], [0, 0, 3.08]], "born_charges_e": [{"site": "Ag", "mean": 1.32, "tensor": [[1.4, 0.02, 0], [-0.02, 1.4, 0], [0, 0, 1.16]]}, {"site": "Ge", "mean": 3.49, "tensor": [[3.56, -0.12, 0], [0.12, 3.56, 0], [0, 0, 3.33]]}, {"site": "B", "mean": 2.76, "tensor": [[2.74, 0.46, 0], [-0.46, 2.74, 0], [0, 0, 2.82]]}, {"site": "O", "mean": -1.89, "tensor": [[-1.5, -0.12, -0.29], [0.06, -2.35, 0.74], [-0.3, 0.72, -1.83]]}]}, "structure": {"cell": {"a": 4.872, "c": 7.034}, "sites": [["Ag", "2a", 0, 0, 0], ["Ge", "2b", 0, 0, 0.5], ["B", "2c", 0, 0.5, 0.25], ["O", "8g", 0.1214, 0.2767, 0.3646]], "relaxed_in": "r²SCAN", "starting_structure": "a calculated one from the Open Quantum Materials Database"}, "ground_state": {"method": "r²SCAN", "program": "dft", "energy_above_hull_meV_per_atom": 47, "magnetic_order": "none"}, "run_times": {"this_property": ["HSE06 single point (7 atoms, 4×4×4 k-mesh): 15 s on 16 vCPUs (Intel Xeon).", "HSE06 DFPT permittivity and Born charges with their ground state (7 atoms, 4×4×4 k-mesh, further k-points of its own for the field's response): 23 s on 16 vCPUs (Intel Xeon).", "Together these used 10 vCPU-minutes."]}}